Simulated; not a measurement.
{"formula": "Sc2IrCuGa4", "space_group": "Amm2", "property": "relaxed structure and formation energy", "method": {"name": "r²SCAN", "program": "dft", "known_error": "On alloys and other crystals with few anions or none in our tests, it missed measured formation enthalpies by 0.05 eV per atom and volumes by 1.5% on average. Its competing phases and elements may have used one too. Put on one zero, their energies agreed within 0.13 meV per atom in nine of ten, but about one magnetic run in fifty ended in another state."}, "notes": ["A learned potential took the relaxation's first steps, and DFT finished it. No distortion of lower symmetry was looked for, except any that an order of spins or orbitals brings, so the crystal may be unstable against one.", "The values with spin–orbit coupling rest on a further run, with no atom moved. All the others leave it out.", "The hull is built from a list of measured and predicted phases of these elements, in the same method. Most of those were relaxed by a learned potential and then loosely by DFT, which in a few left the potential's cell as it was.", "In our tests the cohesive energies of 22 transition metals missed by 0.4 eV per atom on average, and a compound carries its elements' errors in proportion.", "The states at the Fermi level are averaged over about 0.1 eV.", "A label such as Sc1 counts that element's sites, in the structure's order.", "The formation energy is relative to hcp Sc (ferromagnetic in r²SCAN, unlike the real metal; the moments lower that metal by about 40 meV per Sc atom), fcc Ir, fcc Cu and α-Ga.", "Our list of phases has no other structure of this formula, so none was compared."], "structure": {"cell": {"a": 6.508, "b": 4.119, "c": 9.703}, "sites": [["Sc", "2a", 0, 0, 0], ["Sc", "2b", 0.5, 0, 0.161], ["Ir", "2a", 0, 0, 0.2865], ["Cu", "2b", 0.5, 0, 0.8765], ["Ga", "4c", 0.205, 0, 0.7125], ["Ga", "4c", 0.3057, 0, 0.4494]], "relaxed_in": "r²SCAN", "before_relaxation": {"source": "a calculated one from the Open Quantum Materials Database", "space_group": "Amm2", "cell": {"a": 6.57, "b": 4.139, "c": 9.79}, "sites": [["Sc", "2a", 0, 0, 0], ["Sc", "2b", 0.5, 0, 0.1585], ["Ir", "2a", 0, 0, 0.2859], ["Cu", "2b", 0.5, 0, 0.8745], ["Ga", "4c", 0.2057, 0, 0.7109], ["Ga", "4c", 0.3044, 0, 0.4483]]}}, "values": {"formation_energy_eV_per_atom": -0.683, "energy_above_hull_meV_per_atom": 2, "cohesive_energy_eV_per_atom": 4.49, "band_gap_eV": 0.0, "states_at_fermi_level_per_eV_per_atom": 0.36, "unenhanced_sommerfeld_coefficient_mJ_per_K2_per_mol_of_atoms": 0.84, "density_g_per_cm3": 7.98, "volume_Å3_per_atom": 16.25, "magnetic_order": "none", "formation_energy_with_spin_orbit_eV_per_atom": -0.68, "band_gap_with_spin_orbit_eV": 0.0, "states_at_fermi_level_with_spin_orbit_per_eV_per_atom": 0.35, "dimensions_of_bonding": 3, "is_polar": true, "nearest_neighbours_Å": {"Cu–Ga": 2.49, "Ir–Ga": 2.54, "Sc–Cu": 2.76, "Sc–Ir": 2.78}, "neighbours": {"Sc1": "3 Ir (1 at 2.78 and 2 at 2.92 Å), 10 Ga (4 at 2.91, 2 at 3.09 and 4 at 3.21 Å), 2 Cu at 3.47 Å and 2 Sc at 3.61 Å", "Sc2": "3 Cu (1 at 2.76 and 2 at 2.93 Å), 10 Ga (4 at 2.86, 2 at 3.07 and 4 at 3.17 Å), 2 Ir at 3.47 Å and 2 Sc at 3.61 Å", "Ir": "6 Ga (2 at 2.54 and 4 at 2.56 Å) and 3 Sc (1 at 2.78 and 2 at 2.92 Å)", "Cu": "6 Ga (2 at 2.49 and 4 at 2.52 Å) and 3 Sc (1 at 2.76 and 2 at 2.93 Å)", "Ga1": "1 Cu at 2.49 Å, 2 Ir at 2.56 Å, 2 Ga at 2.64 and 2.67 Å and 5 Sc (2 at 2.86, 1 at 3.09 and 2 at 3.21 Å) [2 more Ga at 3.15 Å]", "Ga2": "2 Cu at 2.52 Å, 2 Ga at 2.53 and 2.64 Å, 1 Ir at 2.54 Å and 5 Sc (2 at 2.91, 1 at 3.07 and 2 at 3.17 Å) [2 more Ga at 3.15 Å]"}, "shortest_distances_of_other_pairs_Å": {"Ir–Cu": 3.95}, "lowest_mixture_of_other_formulas": [{"formula": "Sc3IrGa5", "space_group": "P-62m", "share_of_atoms": 0.583, "formation_energy_eV_per_atom": -0.812, "structure_is_by_analogy": true}, {"formula": "Cu3Ga", "space_group": "P6_3/mmc", "share_of_atoms": 0.167, "formation_energy_eV_per_atom": -0.105, "structure_is_from": "the Materials Project"}, {"formula": "Sc2Ir3Ga9", "space_group": "Cmcm", "share_of_atoms": 0.146, "formation_energy_eV_per_atom": -0.663, "structure_is_by_analogy": true}, {"formula": "Sc6Ir5Ga7", "space_group": "P6_3/mcm", "share_of_atoms": 0.104, "formation_energy_eV_per_atom": -0.943, "structure_is_from": "OQMD"}], "energy_above_that_mixture_meV_per_atom": 2}, "notes_on_the_results": {"notes": ["The relaxed crystal is itself among the listed phases, one from OQMD.", "No lower state came from starting with parallel or opposed spins."]}, "run_times": {"relaxation_and_ground_state": ["The learned potential PET-MAD, first guess at the structure, which DFT may not use (8 atoms): 17 s on 4 vCPUs (AMD EPYC).", "r²SCAN single point, 8 runs (8 atoms): from 14 s (72 k-points, spin-polarised) to 38 s (750 k-points) on 4 vCPUs (AMD EPYC), summing to 3.1 min.", "r²SCAN single point, 4 runs (16 atoms, spin-polarised, light settings): from 19 s (120 k-points) to 28 s (144 k-points) on 16 vCPUs (AMD EPYC), summing to 90 s.", "r²SCAN relaxation (8 atoms, 288 k-points, 5 steps): 14 s on 16 vCPUs (AMD EPYC).", "r²SCAN single point with band energies (8 atoms, 320 k-points, bands at 301 k-points): 17 s on 16 vCPUs (AMD EPYC).", "r²SCAN single point with density of states (8 atoms, 162 k-points, 1,296-point k-mesh for the density of states): 32 s on 4 vCPUs (AMD EPYC).", "r²SCAN+SOC single point with density of states (8 atoms, 162 k-points, 1,296-point k-mesh for the density of states): 32 s on 16 vCPUs (AMD EPYC).", "Together these used 57 vCPU-minutes."]}}